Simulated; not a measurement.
{"formula": "Sr2MgAsP", "space_group": "Cmc2_1", "property": "Pockels effect", "method": {"name": "r²SCAN perturbation theory for χ⁽²⁾, the Raman tensors and the Born charges, and r²SCAN+rVV10 finite displacements for the vibrations at Γ, in a clamped cell at 0 K and at low optical frequency", "program": "The DFT code, with our own scripts for combining those by Veithen, Gonze and Ghosez's formula", "known_error": "In our tests on three crystals whose gaps in r²SCAN are under 1.5 eV, CdSe's r was 0.9 times the measured one, GaAs's 1.4 times, and CuCl's had the wrong sign."}, "notes": ["r is in Voigt's notation, with x, y and z along a, b and c. Symmetry gives the entries that aren't listed, and all change sign in the inverted crystal.", "Each largest value is over all polarisations of the light and directions of the field. The field's sense, which isn't given, is the one that makes r positive, and its parts' signs follow that.", "A field E changes the refractive index n by −n³rE/2.", "The remaining notes are on the crystal's structure and ground state.", "The gap in r²SCAN+rVV10 is typically 20 to 30% too narrow, by our tests."], "values": {"largest_r_pm_per_V": 1.65, "largest_n3r_pm_per_V": 32.6, "largest_n3r_over_the_permittivity_along_the_field_pm_per_V": 2.41, "of_the_largest_r": {"light_polarised": "along c", "field": "along c", "electrons_part_pm_per_V": 0.08, "ions_part_pm_per_V": 1.57, "clamped_permittivity_along_the_field": 13.5, "vibrations_that_give_most": [{"frequency_cm-1": 151, "part_pm_per_V": 1.07, "kinetic_energy": "51% on As and 43% on Sr"}, {"frequency_cm-1": 183, "part_pm_per_V": 0.24, "kinetic_energy": "48% on Mg and 40% on P"}, {"frequency_cm-1": 109, "part_pm_per_V": -0.22, "kinetic_energy": "84% on Sr"}]}, "r_pm_per_V": {"r33": -1.65, "r23": 1.2, "r42": 0.99, "r13": 0.55, "r51": 0.16}, "electrons_parts_pm_per_V": {"r33": -0.08, "r23": 0.36, "r42": 0.34, "r13": 0.08, "r51": 0.08}, "ions_parts_pm_per_V": {"r33": -1.57, "r23": 0.84, "r42": 0.65, "r13": 0.47, "r51": 0.08}, "refractive_indices_for_light_polarised": {"along a": 2.682, "along b": 2.639, "along c": 2.703}}, "structure": {"cell": {"a": 4.363, "b": 16.485, "c": 7.674}, "sites": [["Sr", "4a", 0, 0.0396, 0], ["Sr", "4a", 0, 0.2067, 0.3433], ["Mg", "4a", 0, 0.4039, 0.1506], ["As", "4a", 0, 0.4388, 0.7984], ["P", "4a", 0, 0.1701, 0.7307]], "relaxed_in": "r²SCAN+rVV10", "starting_structure": "a calculated one from the Open Quantum Materials Database"}, "ground_state": {"method": "r²SCAN+rVV10", "program": "dft", "energy_above_hull_meV_per_atom": 0, "magnetic_order": "none"}, "notes_on_the_results": {"notes": ["The electrons' response keeps r²SCAN's own gap, which is about 1.5 eV on its k-mesh, though a mesh can miss the band edges. The cell is clamped, as above its acoustic resonances, so the part that a piezoelectric strain adds is left out.", "The product n³r is largest for about the same light and field as r.", "The ratio of n³r to the clamped permittivity along the field is largest for about the same light and field as r."]}, "run_times": {"this_property": ["r²SCAN DFPT Raman tensors and χ⁽²⁾ with their ground state (10 atoms, 108 k-points, 726-point k-mesh for the density and further k-points of its own for the field's response): 5.6 min on 16 vCPUs (AMD EPYC).", "r²SCAN+rVV10 finite-difference Γ-point phonons with their ground state (10 atoms, 48 k-points): 69 s on 16 vCPUs (AMD EPYC).", "r²SCAN DFPT permittivity and Born charges with their ground state (10 atoms, 48 k-points, 162-point k-mesh for the density and further k-points of its own for the field's response): 62 s on 16 vCPUs (AMD EPYC).", "Together these used 2.1 vCPU-hours."]}}